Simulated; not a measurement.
{"formula": "RbC8", "space_group": "Fddd", "property": "relaxed structure and ground state", "method": {"name": "HSEsol", "program": "dft", "in_general": "The crystal is relaxed with density functional theory in a plane-wave PAW code, using HSEsol, a hybrid of PBEsol with a quarter of exact exchange at short range, with spin. DFT starts from a learned potential's guess (PET-MAD or PET-OMat) where that lies near the starting structure, and from the starting structure too where the guess goes far. A few collinear magnetic orders are tried wherever a moment survives, and the relaxation keeps the starting symmetry unless such an order lowers it. All this is at 0 K, for perfectly ordered crystals, without zero-point energy, spin–orbit coupling, a Hubbard U or long-range dispersion forces. Here r²SCAN relaxes each crystal first and searches its magnetic orders. HSEsol then relaxes it again on a coarser k-mesh, and its energy is corrected to the usual mesh by the change that r²SCAN shows between the two. In HSE06, where we tested it, that leaves an error of about 2 meV per atom in an insulator, and up to 20 in a metal. Where both functionals give a crystal no moments and a gap of over 0.15 eV, and r²SCAN shows that the coarser mesh displaces its structure, that is corrected in the same way.", "caveats": ["HSEsol keeps HSE06's screening length, which HSE06's authors chose partly by its agreement with 13 solids' measured band gaps."]}, "notes": ["HSEsol began from r²SCAN's result, and ran on a coarser k-mesh. Its energy is corrected to the usual mesh by the change that r²SCAN shows between the two, which in a metal leaves it uncertain by 5 to 20 meV per atom."], "structure": {"origin_choice": 2, "cell": {"a": 4.933, "b": 8.544, "c": 22.103}, "sites": [["Rb", "8a", 0.125, 0.125, 0.125], ["C", "32h", 0.1249, 0.2917, 0], ["C", "32h", 0.125, 0.2916, 0.5007]], "relaxed_in": "HSEsol", "starting_structure": "a calculated one from the Alexandria database", "before_relaxation": {"space_group": "Fddd", "origin_choice": 2, "cell": {"a": 4.96, "b": 8.593, "c": 22.802}, "sites": [["Rb", "8a", 0.125, 0.125, 0.125], ["C", "32h", 0.125, 0.2916, 0], ["C", "32h", 0.1249, 0.2917, 0.501]]}}, "values": {"volume_Å3_per_atom": 12.94, "density_g_per_cm3": 2.59, "formation_energy_eV_per_atom": -0.051, "band_gap_eV": 0.0, "magnetic_order": "none"}, "notes_on_the_results": {"notes": ["Relaxed RbC₈: space group Fddd, 18 atoms in the primitive cell, 12.94 Å³ per atom, 2.59 g/cm³", "Neighbours: Rb has 12 C (8 at 3.11 and 4 at 3.12 Å). C1 has 3 C at 1.42 Å and 2 Rb at 3.11 Å. C2 has 3 C at 1.42 Å and 1 Rb at 3.12 Å.", "Formation energy: −0.051 eV per atom, from bcc Rb (space group Im-3m) and graphite (space group P6_3/mmc).", "Magnetism: no moments.", "r²SCAN had relaxed the crystal to 13.35 Å³ per atom.", "Band gap (HSEsol): none, so it is a metal."]}, "run_times": {"this_calculation": ["The learned potential PET-MAD, first guess at the structure, which DFT may not use (18 atoms): 13 s on 4 vCPUs (AMD EPYC).", "r²SCAN single point, 3 runs (18 atoms): from 5 s (75 k-points) to 10 s (36 k-points, spin-polarised) on 4 vCPUs (AMD EPYC), summing to 22 s.", "r²SCAN single point, 3 runs (18 atoms): from 7 s to 10 s (both of those: 400 k-points) on 16 vCPUs, summing to 25 s.", "r²SCAN relaxation (18 atoms, 243 k-points, 7 steps): 11 s on 16 vCPUs (Intel Xeon).", "HSEsol relaxation (18 atoms, 75 k-points, 5 steps): 4.3 min on 16 vCPUs (Intel Xeon).", "Together these used 80 vCPU-minutes."]}}